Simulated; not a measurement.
{"formula": "Mg3Ir4Ga4", "space_group": "Immm", "property": "orbital make-up of the electronic states", "method": {"name": "r²SCAN, with Löwdin's projections of the states", "program": "our DFT code", "known_error": "In our tests on 61 crystals, our DFT code and VASP agreed within 0.05 eV on a centre and 1 point on a share nine times in ten, but another choice of orbitals often changes a share by 10 to 60% of itself, and typically moves a centre by 0.1 eV, or by 0.3 for an early metal's d and 0.7 for a metal's p."}, "notes": ["Our DFT code projects the states on free atoms' orbitals, made orthogonal by Löwdin's method, and our own script averages over energy, so counts and shares are approximate.", "A shell's centre is the mean energy of the middle 80% of its filled states, over all its element's atoms, and its marks are the means around their 10% and 90% points. Its count includes its share of the bonds, so a formally empty shell has one too.", "Energies are from the Fermi level, and states are counted down to −12 eV, or −17 for Ga 4s and Ga 4p. A shell may have gaps between its marks, so its centre is a mean and needn't be a level. Weight in a distant band can pull a mark far out, and the centre too.", "Densities of states are of both spins, and are converged to about 5%, except beside narrow peaks and in dips. Those at the Fermi level are averaged over about 0.1 eV, so beside a steep edge they take in its tail.", "The rest of the states lies in shells that aren't named, such as most elements' outer s, or in no orbital, as between the atoms. Most metals' empty p shells aren't projected on, so their neighbours' counts and shares take in part of that weight.", "These states are calculated without spin–orbit coupling, which would split Ir 5d."], "values": {"filled_shells": {"Ir 5d": {"electrons_per_atom": 8.4, "centre_eV": -2.52, "lower_mark_eV": -4.5, "upper_mark_eV": -1.0}, "Ga 4s": {"electrons_per_atom": 1.2, "centre_eV": -6.56, "lower_mark_eV": -9.5, "upper_mark_eV": -1.9}, "Ga 4p": {"electrons_per_atom": 2.2, "centre_eV": -3.93, "lower_mark_eV": -7.8, "upper_mark_eV": -0.8}}, "states_at_the_fermi_level_per_eV_per_atom": 0.33, "mean_states_per_eV_per_atom_in_ranges_from_the_fermi_level": {"−1.5 to 0 eV": 0.58, "−0.3 to 0 eV": 0.33, "0 to 0.3 eV": 0.31, "0 to 1.5 eV": 0.32}, "shares_at_the_fermi_level_percent": {"Ir 5d": 37, "Ga 4p": 36, "Ga 4s": 7, "the rest": 21}, "states_at_the_fermi_level_per_eV_per_atom_of_its_element": {"Ir 5d": 0.33, "Ga 4s": 0.061, "Ga 4p": 0.33}}, "structure": {"cell": {"a": 3.019, "b": 7.965, "c": 14.62}, "sites": [["Mg", "2a", 0, 0, 0], ["Mg", "4j", 0.5, 0, 0.4019], ["Ir", "4h", 0, 0.2182, 0.5], ["Ir", "4i", 0, 0, 0.2483], ["Ga", "8l", 0, 0.3003, 0.3375]], "relaxed_in": "r²SCAN", "starting_structure": "a calculated one from the Alexandria database"}, "ground_state": {"method": "r²SCAN", "program": "our DFT code", "energy_above_hull_meV_per_atom": 86, "magnetic_order": "none"}, "notes_on_the_results": {"notes": ["Within 1.5 eV of the Fermi level the density of states, per eV and atom and averaged over about 0.1 eV, is highest (0.83) at −1.40 eV. Within 1.5 eV of the Fermi level it is lowest (0.26) at +0.95 eV."]}, "run_times": {"this_property": ["Our DFT code, r²SCAN single point with density of states (11 atoms, 12×12×12 k-mesh, 22×22×22 k-mesh for the density of states): 2.3 min on 16 vCPUs (Intel Xeon)."]}}